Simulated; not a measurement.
{"formula": "YMnF7", "space_group": "P2_1/c", "property": "orbital make-up of the electronic states", "method": {"name": "r²SCAN+U (U = 1.7 eV on Mn), with Löwdin's projections of the states", "program": "our DFT code", "known_error": "In our tests on eleven compounds of Cr to Ni, VASP's U, which acts on other orbitals than our DFT code's, gave the d states 1 to 9 points more of the valence edge, in one made the lowest empty state another band's, and moved the d states' centre up by up to 0.4 eV and the anion's p down by up to 0.6 in the five where those were compared, while another choice of orbitals often changes a share by 10 to 60% of itself."}, "notes": ["Our DFT code projects the states on free atoms' orbitals, made orthogonal by Löwdin's method, and our own script averages over energy, so counts and shares are approximate.", "A shell's centre is the mean energy of the middle 80% of its filled states, over all its element's atoms, and its marks are the means around their 10% and 90% points. Its count includes its share of the bonds, so a formally empty shell has one too.", "What a shell has below the lowest energy that is counted, as in the 2s bands of N, O and F, is left out, so its count can be short.", "Energies are from the valence-band top, and states are counted down to −12 eV. A shell may have gaps between its marks, so its centre is a mean and needn't be a level. Weight in a distant band can pull a mark far out, and the centre too.", "The U lowers the filled states of the shell that it acts on and raises the empty ones, so these figures depend on its size.", "The shares of the highest filled and the lowest empty state are means over any states that are degenerate with them. Those within 0.3 eV can differ, since a flatter band nearby can outweigh that state.", "The rest of the states lies in shells that aren't named, such as most elements' outer s, or in no orbital, as between the atoms. Most metals' empty p shells aren't projected on, so their neighbours' counts and shares take in part of that weight.", "The d shell of Y is wide enough to take in part of the neighbours' states, so its weight in the filled states can be too high.", "The remaining notes are on the crystal's structure and ground state.", "In our tests on five chlorides and bromides, the gap in r²SCAN with a U was up to 1.5 eV too narrow. We have tested no fluoride, whose gap may be several eV too narrow.", "r²SCAN+U can choose the wrong magnetic order, or give one to a crystal that really has none."], "caution": "The crystal's structure or ground state is in some doubt; see the notes after the results.", "values": {"filled_shells": {"Y 4d": {"electrons_per_atom": 0.9, "centre_eV": -2.51, "lower_mark_eV": -4.3, "upper_mark_eV": -1.0}, "Mn 3d": {"electrons_per_atom": 4.5, "centre_eV": -3.5, "lower_mark_eV": -4.6, "upper_mark_eV": -0.3}, "F 2p": {"electrons_per_atom": 5.5, "centre_eV": -1.8, "lower_mark_eV": -4.0, "upper_mark_eV": -0.4}}, "shares_within_0.3_eV_of_the_valence_band_top_percent": {"F 2p": 83, "Mn 3d": 16, "the rest": 1}, "shares_within_0.3_eV_of_the_conduction_band_bottom_percent": {"Mn 3d": 60, "F 2p": 33, "Y 4d": 2, "the rest": 5}, "shares_of_the_highest_filled_state_percent": {"F 2p": 83, "Mn 3d": 16, "the rest": 1}, "shares_of_the_lowest_empty_state_percent": {"Mn 3d": 61, "F 2p": 32, "Y 4d": 1, "the rest": 6}}, "structure": {"cell": {"a": 8.622, "b": 5.317, "c": 11.582, "beta": 117.95}, "sites": [["Y", "4e", 0.1889, 0.238, 0.2637], ["Mn", "4e", 0.2744, 0.7417, 0.043], ["F", "4e", 0.0351, 0.6061, 0.7261], ["F", "4e", 0.0385, 0.7402, 0.953], ["F", "4e", 0.2603, 0.5551, 0.1693], ["F", "4e", 0.2729, 0.0224, 0.1302], ["F", "4e", 0.2808, 0.0458, 0.4608], ["F", "4e", 0.2924, 0.5695, 0.4207], ["F", "4e", 0.4887, 0.2291, 0.3633]], "relaxed_in": "r²SCAN+U (U = 1.7 eV on Mn)", "starting_structure": "a guess, made by putting other elements into another crystal's structure, and relaxing or resizing it with learned potentials"}, "ground_state": {"method": "r²SCAN+U", "program": "our DFT code", "energy_above_hull_meV_per_atom": 0, "magnetic_order": "antiferromagnetic", "kind_of_order_is_decided_in_this_method": false}, "notes_on_the_results": {"notes": ["The remaining notes are on the crystal's structure and ground state.", "The magnetic order is undecided, since the lowest states are too close to rank with confidence.", "The gap depends on the order: in r²SCAN+U and on the same k-points, another state, with a net moment of 1.5 μB per formula unit, has a gap that is 0.09 eV narrower."]}, "run_times": {"this_property": ["Our DFT code, r²SCAN+U single point with density of states (36 atoms, 45 k-points, 462-point k-mesh for the density of states, spin-polarised): 8.4 min on 16 vCPUs (AMD EPYC)."]}}